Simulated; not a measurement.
{"formula": "Ti2AsTe6", "space_group": "C2/m", "property": "optical response and colour of a metal", "method": {"name": "r²SCAN+rVV10", "program": "dft", "known_error": "In our tests on 21 metals, its reflectance near 633 nm missed the measured one by 4 percentage points in the median, but by 19 to 28 in copper, TiN and AuAl₂, and in an earlier test by 38 in VN."}, "notes": ["The spectrum is that of independent particles, without local fields or spin–orbit coupling. The free electrons' damping isn't calculated, but taken as 0.1 eV. The transitions between bands are smeared by 0.1 eV, and their lifetimes, which would smooth peaks and dips, are left out.", "A reflectance is a flat surface's at normal incidence, and the colour is that of its mirror reflection in daylight. They and ε are means over polarisations. The film is free-standing and has that mean ε, and the sunlight is AM1.5G. The sphere is far smaller than the wavelength, and a value for a range is a mean over photon energy. The dip is the lowest clear local minimum from 390 to 750 nm, and its place is only rough.", "Local fields would change ε most for light polarised perpendicular to its layers.", "The lowest plasmon is taken as the first energy at which ε₁ rises through zero with an ε₂ under 2, or under 5 if that zero is sharp. The strongest peak of energy loss can lie far higher. Over 8 eV ε₁ often grazes zero, so the plasmon can be many eV wide, and another zero could have counted. Its energy hasn't been tested against measurement."], "structure": {"cell": {"a": 17.802, "b": 3.765, "c": 7.989, "beta": 105.05}, "sites": [["Ti", "4i", 0.329, 0, 0.6505], ["As", "2a", 0, 0, 0], ["Te", "4i", 0.1657, 0, 0.094], ["Te", "4i", 0.1695, 0, 0.6029], ["Te", "4i", 0.4894, 0, 0.7283]], "relaxed_in": "r²SCAN+rVV10", "starting_structure": "a calculated one from the Alexandria database"}, "values": {"unscreened_plasma_energy_of_free_electrons_eV": 2.08, "least_unscreened_plasma_energy_over_polarisations_eV": 1.26, "polarisation_of_plasmon_and_onset": "in the direction in which the crystal conducts best", "lowest_plasmon_eV": 17.52, "interband_onset_eV": null, "reflectance_percent": {"450 nm": 42, "550 nm": 38, "633 nm": 38, "650 nm": 38}, "permittivity_at_633_nm": {"ε1": 6.4, "ε2": 9.4}, "dip_in_reflectance": {"wavelength_nm": 600, "reflectance_percent": 37}, "interband_ε2": {"0.5 eV": 26, "0.75 eV": 38, "1 eV": 28, "1.25 eV": 16, "1.5 eV": 12, "2 eV": 9.3, "3 eV": 16, "5 eV": 5.0}, "colour_CIELAB": {"L*": 68, "a*": 2, "b*": -5, "C*": 6}, "sunlight_absorbed_by_an_opaque_piece_percent": 54, "daylight_through_a_10_nm_film_percent": 39, "width_of_hyperbolic_range_eV": 0.0, "absorption_of_a_small_sphere_in_water_um2_per_um3": {"400 to 700 nm": 11, "700 to 1350 nm": 7.0}, "mean_interband_ε2_from_800_to_2500_nm": 25}, "ground_state": {"method": "r²SCAN+rVV10", "program": "dft", "energy_above_hull_meV_per_atom": 47, "magnetic_order": "none"}, "notes_on_the_results": {"notes": ["The free electrons' plasma energy is 2.08 eV (3.0 along b, 1.6 at 33° from c and 1.3 at 18° from a). The plasmon is given for light polarised in the direction in which the crystal conducts best. That polarisation's ε₁ first rises through zero at 0.64 eV, but with an ε₂ of 40 that is too damped to count as a plasmon. The lowest zero that is sharp, or has little loss, is the plasmon at 17.52 eV.", "Up to 8 eV, the mean ε₂ of the transitions between bands has local peaks of 39 at 0.8 eV and 19 at 3.3 eV. For light polarised in the direction in which the crystal conducts best, the ε₂ of the transitions between bands is already over 1 at 0.3 eV, the lowest energy that is looked at, so no onset is given. A clear window, in which it stays under 1 just above the plasmon, is looked for only where the plasmon lies under 5 eV.", "At 633 nm, depending on the polarisation, the reflectance runs from 34 to 40%, a contrast of 5 points by the unrounded values.", "The absorption of a small sphere of it in water has no strong, clear peak between 0.5 and 5 eV, but rises to 105 μm² per μm³ by 5 eV. The sphere's plasmon needs ε₁ near −3.5 and a small ε₂.", "From 0.79 eV to 1.71 eV, ε₁ is negative for one polarisation and positive for another, and that is the widest of several such stretches. But to count as hyperbolic it has to be larger in size than ε₂ in both, and no such range is 0.05 eV wide. Within that stretch it comes nearest at 1.20 eV, where ε is −11 + 18i along b and 11 + 8.9i at 34° from c."]}, "run_times": {"this_property": ["r²SCAN+rVV10 single point with independent-particle optics (9 atoms, 240 k-points, 120-point k-mesh for the optics, 149 bands, k·p interpolation between the k-points): 50 s on 16 vCPUs (AMD EPYC)."]}}